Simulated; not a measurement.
{"formula": "Ru7B3", "space_group": "P6_3mc", "property": "lattice thermal conductivity", "of": {"temperature_K": 600}, "method": {"name": "the phonons' Boltzmann equation with three-phonon, four-phonon and isotope scattering but none by electrons, and wave-like tunnelling between branches, on forces from r²SCAN", "program": "The DFT code, phono3py 4.13 and FourPhonon 1.3, with our own scripts for the force constants", "known_error": "In our test on six metals, against the lattice's part in published calculations that have the electrons' scattering, three came within 15% and three were about 2 to 4 times too high, and four carbides and nitrides that we checked for their high values were 4 to 9 times too high."}, "notes": ["The conductivity is a mean over directions, for the perfect lattice as it is at 0 K, whether or not that survives to this temperature.", "The force constants were fitted to the forces in 70 randomly displaced supercells, without the long-range forces of Born charges, which need a gap.", "In r²SCAN the crystal has no gap, or one of under 0.1 eV. Heat that electrons carry, which is most of a good metal's, is left out, and so is their scattering of phonons. In our test, InAs, InSb and black phosphorus, whose calculated gaps are under 0.1 eV, came within 13% of their measured conductivities. Cu, TiC and θ-TaN came within 15% of the lattice's part in published calculations that have that scattering, but W was 4 times as high. Al was about 2 to 3.5 times as high as published even without it. TiN, HfN, TaC and NbC, which were checked for their high values, were 4 to 9 times as high as published lattice parts.", "The strongest bonds set the cubic forces' share, which says little of a loosely held atom.", "The carriers' medians are weighted by the heat that each mode carries, and that of the free path needn't be the product of the other two. These medians follow whichever modes still carry the heat, so more scattering can raise them.", "Branches are counted from the lowest at each wavevector.", "The phonons' mesh has 441 wavevectors, and a listed mode's share of the heat is that of all its equivalent wavevectors together. The modes nearest Γ also stand for the longer waves that the mesh misses, so their shares, and those of the lowest frequencies, depend on the mesh.", "Tunnelling between branches is in the conductivity, and is left out of the shares of the heat and of the medians. Tunnelling isn't calculated again for any figure in grains, with one isotope or without four-phonon scattering.", "The grains' walls are taken to scatter every phonon.", "The heat capacity and the diffusivity too are the vibrations' alone.", "The supercells' electrons are smeared by 0.2 eV, which weakens any anomaly that comes from the Fermi surface.", "Wavevectors q are in the reciprocal axes of the conventional cell."], "caution": "Some of these results are doubtful; see the notes after them.", "structure": {"cell": {"a": 7.46, "c": 4.703}, "sites": [["Ru", "2b", "1/3", "2/3", 0], ["Ru", "6c", 0.1214, 0.8786, 0.1712], ["Ru", "6c", 0.457, 0.543, 0.4977], ["B", "6c", 0.1897, 0.8103, 0.7607]], "relaxed_in": "r²SCAN", "starting_structure": "a measured one from the Crystallography Open Database"}, "values": {"conductivity_W_per_m_K": 2.1, "conductivity_by_axis_W_per_m_K": {"a": 2.0, "b": 2.0, "c": 2.4}, "isotopically_pure_conductivity_W_per_m_K": 2.1, "conductivity_in_100_nm_grains_W_per_m_K": 1.8, "lattice_thermal_diffusivity_mm2_per_s": 0.6, "isochoric_heat_capacity_MJ_per_m3_K": 3.49, "heat_carriers": {"median_free_path_nm": 8.6, "median_speed_km_per_s": 3.0, "median_lifetime_ps": 2.9, "percent_of_heat_capacity_that_carries_half_the_heat": 0.69}, "frequency_below_which_heat_is_carried_cm-1": {"50%": 72, "90%": 169}, "percent_of_heat_by_frequency_cm-1": {"0 to 40": 13, "40 to 60": 22, "60 to 80": 20, "80 to 100": 18, "100 to 120": 7, "120 to 140": 7, "140 to 160": 4, "160 to 180": 4, "180 to 200": 3, "over 200": 5}, "percent_of_heat_by_branch": {"1": 18, "2": 20, "3": 33, "4": 5, "5": 1, "6": 1, "7 to 60": 22}, "modes_that_carry_the_most_heat": [{"branch": 3, "at": "q = (1/7, 0, 0)", "equivalent_wavevectors": 6, "frequency_cm-1": 48, "speed_km_per_s": 6.3, "lifetime_ps": 9.7, "percent_of_heat": 9.8}, {"branch": 3, "at": "q = (1/7, 0, 1/9)", "equivalent_wavevectors": 12, "frequency_cm-1": 68, "speed_km_per_s": 5.8, "lifetime_ps": 5.4, "percent_of_heat": 8.6}, {"branch": 3, "at": "q = (1/7, 1/7, 1/9)", "equivalent_wavevectors": 12, "frequency_cm-1": 91, "speed_km_per_s": 5.0, "lifetime_ps": 3.7, "percent_of_heat": 3.5}, {"branch": 2, "at": "q = (1/7, 0, 0)", "equivalent_wavevectors": 6, "frequency_cm-1": 24, "speed_km_per_s": 3.2, "lifetime_ps": 12, "percent_of_heat": 3.1}, {"branch": 3, "at": "q = (0, 0, 1/9)", "equivalent_wavevectors": 2, "frequency_cm-1": 52, "speed_km_per_s": 6.3, "lifetime_ps": 7.3, "percent_of_heat": 3.0}, {"branch": 1, "at": "q = (1/7, 0, 1/9)", "equivalent_wavevectors": 12, "frequency_cm-1": 34, "speed_km_per_s": 3.1, "lifetime_ps": 5.9, "percent_of_heat": 2.6}, {"branch": 3, "at": "q = (1/7, 1/7, 0)", "equivalent_wavevectors": 6, "frequency_cm-1": 80, "speed_km_per_s": 5.4, "lifetime_ps": 4.4, "percent_of_heat": 2.5}, {"branch": 2, "at": "q = (1/7, 0, 1/9)", "equivalent_wavevectors": 12, "frequency_cm-1": 37, "speed_km_per_s": 3.3, "lifetime_ps": 4.8, "percent_of_heat": 2.4}], "heat_capacity_weighted_anharmonic_linewidth_percent_of_frequency": 5.3, "cubic_forces_at_classical_thermal_displacements_percent_of_harmonic": 24, "four_phonon_percent_of_heat_carrying_phonons_scattering": 9, "tunnelling_percent_of_conductivity": 20}, "ground_state": {"method": "r²SCAN", "program": "dft", "energy_above_hull_meV_per_atom": 72, "magnetic_order": "none"}, "notes_on_the_results": {"notes": ["The conductivity would be 9% higher without four-phonon scattering, and 1% higher in the relaxation-time approximation.", "Our own correction for the longest sound waves, which phono3py's mesh samples poorly, gives 11% of the conductivity.", "At 600 K its phonons are strongly damped. Heat then also shifts their frequencies, which is left out, and can change the value by a third or more.", "A separate calculation of its harmonic spectrum, by frozen waves, found no imaginary mode at its own wavevectors."]}, "run_times": {"this_property": ["Drawing of randomly displaced supercells: 2 s on 4 vCPUs (Intel Xeon).", "r²SCAN single point, 74 runs: from 26 s (60 atoms, 24 k-points) to 2.2 min (100 atoms, 18 k-points) on 16 vCPUs, summing to 75 min.", "phono3py and FourPhonon, phonon Boltzmann transport with three-phonon scattering and randomly sampled four-phonon processes, after a fit of force constants to given forces (20 atoms, 441 three-phonon q-points): 3.1 min on 16 vCPUs (AMD EPYC).", "Together these used 21 vCPU-hours."]}}